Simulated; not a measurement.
{"formula": "ScInSe3", "space_group": "Cmc2_1", "property": "electric field gradients and quadrupole couplings", "method": {"name": "r²SCAN+rVV10", "program": "dft", "known_error": "In our tests on 74 crystals, 83 quadrupole couplings of various elements lay typically 10% from the measured ones, and within 25% four times in five, though small ones can be far off."}, "notes": ["The gradients are for atoms at rest. Vzz is the tensor's principal value of largest size. A coupling is the size of eQVzz/h, for the isotope's tabulated quadrupole moment Q (Stone, IAEA, INDC(NDS)-0833, 2021). A site's number counts its element's sites in the structure's order.", "Spin–orbit coupling is left out, which can move the gradients at and beside In. In our tests it moved some heavy elements' by next to nothing, and Bi's in Bi₂Se₃ by over half."], "caution": "The crystal's structure or ground state is in some doubt; see the notes after the results.", "structure": {"cell": {"a": 3.884, "b": 19.191, "c": 6.852}, "sites": [["Sc", "4a", 0, 0.1662, 0], ["In", "4a", 0, 0.3608, 0.0144], ["Se", "4a", 0, 0.0838, 0.3145], ["Se", "4a", 0, 0.2454, 0.6566], ["Se", "4a", 0, 0.4135, 0.3617]], "relaxed_in": "r²SCAN+rVV10", "starting_structure": "a calculated one from the Alexandria database"}, "values": {"sites": {"Sc": {"Vzz_1e21_V_per_m2": 0.5, "asymmetry": 0.67, "isotope": "45Sc", "quadrupole_coupling_size_MHz": 2.66, "highest_NQR_line_MHz": 0.544}, "In": {"Vzz_1e21_V_per_m2": 14.1, "asymmetry": 0.22, "Vzz_axis": "at 62° to its shortest bond (to Se)", "isotope": "115In", "quadrupole_coupling_size_MHz": 264, "highest_NQR_line_MHz": 43.8}, "Se1": {"Vzz_1e21_V_per_m2": -18.5, "asymmetry": 0.38}, "Se2": {"Vzz_1e21_V_per_m2": -5.22, "asymmetry": 0.25}, "Se3": {"Vzz_1e21_V_per_m2": 19.0, "asymmetry": 0.04}}}, "ground_state": {"method": "r²SCAN+rVV10", "program": "dft", "energy_above_hull_meV_per_atom": 62, "magnetic_order": "none"}, "notes_on_the_results": {"notes": ["By Löwdin's projections, In's p orbital along the axis of Vzz holds 0.48 electrons, and the two across it 0.56 each on average. These counts move charge from anions to cations, so they compare only between sites with like neighbours, and to about 0.03 electron. In our tests an imbalance of under 0.2 electron followed the gradient poorly.", "The remaining notes are on the crystal's structure and ground state.", "At its size, the gap in r²SCAN+rVV10 is typically 20 to 40% too narrow, by our tests, and can be under half the real one."]}, "run_times": {"this_property": ["r²SCAN+rVV10 single point with electric field gradients (10 atoms, 144 k-points): 32 s on 4 vCPUs (AMD EPYC).", "r²SCAN+rVV10 single point (10 atoms, 144 k-points): 49 s on 4 vCPUs (AMD EPYC).", "Together these used 5.4 vCPU-minutes."]}}